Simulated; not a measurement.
{"formula": "La3WN5", "space_group": "I4/mcm", "property": "relaxed structure and formation energy", "method": {"name": "r²SCAN", "program": "dft", "known_error": "On compounds other than oxides and halides in our tests, it missed measured formation enthalpies by 0.06 eV per atom and volumes by 1.6% on average. Its competing phases and elements may have used one too. Put on one zero, their energies agreed within 0.13 meV per atom in nine of ten, but about one magnetic run in fifty ended in another state."}, "notes": ["The values with spin–orbit coupling rest on a further run, with no atom moved. All the others leave it out.", "The hull is built from a list of measured and predicted phases of these elements, in the same method. Most of those were relaxed by a learned potential and then loosely by DFT, which in a few left the potential's cell as it was.", "In our tests the cohesive energies of 22 transition metals missed by 0.4 eV per atom on average, and a compound carries its elements' errors in proportion.", "A label such as La1 counts that element's sites, in the structure's order.", "The formation energy is relative to double hcp La, bcc W and N₂ molecules."], "caution": "Some of these results are doubtful; see the notes after them.", "values": {"formation_energy_eV_per_atom": -1.437, "energy_above_hull_meV_per_atom": 26, "cohesive_energy_eV_per_atom": 6.29, "band_gap_eV": 1.08, "gap_is_direct": false, "least_direct_gap_eV": 1.1, "density_g_per_cm3": 7.82, "volume_Å3_per_atom": 15.82, "magnetic_order": "none", "formation_energy_with_spin_orbit_eV_per_atom": -1.432, "band_gap_with_spin_orbit_eV": 1.04, "least_direct_gap_with_spin_orbit_eV": 1.06, "dimensions_of_bonding": 3, "is_polar": false, "nearest_neighbours_Å": {"W–N": 1.86, "La–N": 2.47}, "neighbours": {"La1": "10 N (8 at 2.88 and 2 at 2.95 Å), 4 W at 3.48 Å and 8 La at 3.90 Å", "La2": "8 N (2 at 2.47, 2 at 2.55 and 4 at 2.92 Å), 2 W at 3.43 Å and 9 La (1 at 3.53, 4 at 3.61 and 4 at 3.90 Å)", "W": "4 N at 1.86 Å and 8 La (4 at 3.43 and 4 at 3.48 Å) [WN₄ tetrahedron, angles 105 to 112°]", "N1": "6 La (4 at 2.55 and 2 at 2.95 Å)", "N2": "1 W at 1.86 Å and 5 La (1 at 2.47, 2 at 2.88 and 2 at 2.92 Å)"}, "lowest_mixture_of_other_formulas": [{"formula": "La2WN4", "space_group": "Fddd", "share_of_atoms": 0.778, "formation_energy_eV_per_atom": -1.408, "structure_is_by_analogy": true}, {"formula": "LaN", "space_group": "I4mm", "share_of_atoms": 0.222, "formation_energy_eV_per_atom": -1.531, "structure_is_from": "our own calculations"}], "energy_above_that_mixture_meV_per_atom": -1}, "structure": {"cell": {"a": 6.953, "c": 11.781}, "sites": [["La", "4a", 0, 0, 0.25], ["La", "8h", 0.1793, 0.6793, 0], ["W", "4b", 0, 0.5, 0.25], ["N", "4c", 0, 0, 0], ["N", "16l", 0.1493, 0.6493, 0.3462]], "relaxed_in": "r²SCAN", "before_relaxation": {"source": "a calculated one from the Open Quantum Materials Database", "space_group": "I4/mcm", "cell": {"a": 6.919, "c": 11.785}, "sites": [["La", "4a", 0, 0, 0.25], ["La", "8h", 0.1781, 0.6781, 0], ["W", "4b", 0, 0.5, 0.25], ["N", "4c", 0, 0, 0], ["N", "16l", 0.1514, 0.6514, 0.3469]]}}, "notes_on_the_results": {"notes": ["A learned potential took the relaxation's first steps, and DFT finished it. Its relaxation looked for no distortion of lower symmetry, except any that an order of spins or orbitals brings. A separate calculation of its harmonic phonons, in the same method, gave an imaginary mode. That may mean that the crystal would distort at 0 K. These values are for the structure as given.", "Through its 10 N, La1 shares faces with 8 La, edges with 4 La and 4 W, and corners with 10 La. Through its 8 N, La2 shares faces with 9 La, edges with 2 W, and corners with 6 La and 2 W. Through its 4 N, W shares edges with 8 La, and corners with 4 La.", "The crystal lies 26 meV per atom above another structure of this formula, one from our own calculations in space group P6_3mc. That structure has a formation energy of −1.462 eV per atom and 17.7 Å³ per atom, and is listed with 18 atoms in its primitive cell. On its own mesh of k-points, that structure's gap is 1.2 eV in r²SCAN.", "The LaN in the mixture lies 12 meV per atom below a measured form, which is in space group Fm-3m (COD 1537959).", "The relaxed crystal is itself among the listed phases, one from OQMD.", "No moments survive from a start with parallel spins.", "The band gap is indirect, from the zone-boundary point k = (0, 0, 1) to a point near k = (0, 0, 0.64). At their nearest, the two edges' k-points lie 0.19 Å⁻¹ apart. The least direct gap lies at a point near k = (0, 0, 0.68). Here k is in the reciprocal axes of the conventional cell.", "At its size, the gap in r²SCAN is typically 20 to 40% too narrow, by our tests, and can be under half the real one."]}, "run_times": {"relaxation_and_ground_state": ["The learned potential PET-MAD, first guess at the structure, which DFT may not use (18 atoms): 14 s on 4 vCPUs (AMD EPYC).", "r²SCAN single point, 3 runs (18 atoms): from 7 s (3×3×3 k-mesh) to 15 s (128 k-points) on 4 vCPUs (AMD EPYC), summing to 33 s.", "r²SCAN relaxation (18 atoms, 32 k-points, 6 steps): 11 s on 4 vCPUs (AMD EPYC).", "r²SCAN single point with band energies, 5 runs (18 atoms, 32 k-points): from 10 s (bands at 10 k-points) to 17 s (bands at 42 k-points) on 4 vCPUs (AMD EPYC), summing to 62 s.", "r²SCAN+SOC single point with band energies (18 atoms, 3×3×3 k-mesh, bands at 10 k-points): 10 s on 16 vCPUs (AMD EPYC).", "Together these used 11 vCPU-minutes."]}}